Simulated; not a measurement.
{"formula": "Ra2CePdO6", "space_group": "Fm-3m", "property": "spin–orbit splittings at the band edges", "method": {"name": "r²SCAN with spin–orbit coupling", "program": "dft", "known_error": "In our tests on 11 semiconductors with no atom heavier than tellurium, r²SCAN's split-off energies were typically 5% under the measured ones (in Carrier and Wei, arXiv:cond-mat/0403409), while its gaps are usually too narrow, and its spin splittings have had only one test against measurement (Sakano et al., arXiv:1205.3005)."}, "notes": ["The bands, and so the gap, were made self-consistent with spin–orbit coupling, with no atom moved.", "The crystal has an inversion, which with time reversal keeps every level twofold, so no band's spins are split.", "The remaining notes are on the crystal's structure and ground state.", "Nearly all the compounds of Ra from which the hull is built are copies of like elements' compounds, so a missing competing phase is likelier than usual.", "In our tests on compounds of Rh, Ir, Pd, Pt or Au with oxygen or a halogen, the gap in r²SCAN was typically 30 to 50% narrower than HSE06's, which may itself be too wide."], "values": {"r²SCAN_gap_without_the_coupling_eV": 1.89, "r²SCAN_gap_with_the_coupling_eV": 1.82, "valence_top_at": "X", "conduction_bottom_at": "X", "valence_spin_splitting_meV": 0, "valence_spin_splitting_coefficient_α_eV_Å": 0, "conduction_spin_splitting_meV": 0, "conduction_spin_splitting_coefficient_α_eV_Å": 0}, "structure": {"cell": {"a": 8.493}, "sites": [["Ra", "8c", 0.25, 0.25, 0.25], ["Ce", "4a", 0, 0, 0], ["Pd", "4b", 0.5, 0.5, 0.5], ["O", "24e", 0.2613, 0, 0]], "relaxed_in": "r²SCAN", "starting_structure": "a guess, made by putting other elements into another crystal's structure, with its cell estimated from like compounds, by learned potentials and a fit to DFT's volumes"}, "ground_state": {"method": "r²SCAN", "program": "dft", "energy_above_hull_meV_per_atom": 0, "magnetic_order": "none"}, "notes_on_the_results": {"notes": ["Without the coupling, neither edge is a threefold level that lies clear of the other bands, so no split-off energy is given."]}, "run_times": {"this_property": ["r²SCAN+SOC single point with band energies (10 atoms, 4×4×4 k-mesh, with a search for the band edges over many further k-points): 65 s on 16 vCPUs (Intel Xeon)."]}}